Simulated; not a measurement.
{"formula": "Sr2AlSbO6", "space_group": "Fm-3m", "property": "large polarons", "method": {"name": "r²SCAN, by Fröhlich's model and Feynman's solution of it, from the band masses, the Born charges and the vibrations at Γ", "program": "dft", "known_error": "In our tests on six simple semiconductors and halides, the electrons' coupling lay within 20% of the value that follows from measurements in five (listed by Devreese, arXiv:cond-mat/0004497) and was half of it in CuCl (whose measured phonon we took from memory), and holes, edges of d or f bands and compounds of Pb, Bi or Po weren't tested."}, "notes": ["Spin–orbit coupling is left out. Where the edge is made of the p, d or f levels of Sb, it can change a mass severalfold, and the other values change with the mass.", "Masses are in electron masses, at the polar phonons' energy from each band edge, and α is the Fröhlich coupling. The model leaves out short-range forces, which can trap a carrier whatever its α.", "The remaining notes are on the crystal's structure and ground state.", "The gap in r²SCAN is typically 20 to 30% too narrow, by our tests."], "caution": "Some of these results are doubtful; see the notes after them.", "values": {"electron_frohlich_coupling": null, "electron_polaron_binding_meV": null, "electron_polaron_mass_m_e": null, "hole_frohlich_coupling": null, "hole_polaron_binding_meV": null, "hole_polaron_mass_m_e": null, "mean_longitudinal_polar_phonon_meV": null}, "structure": {"cell": {"a": 7.771}, "sites": [["Sr", "8c", 0.25, 0.25, 0.25], ["Al", "4a", 0, 0, 0], ["Sb", "4b", 0.5, 0.5, 0.5], ["O", "24e", 0.2464, 0, 0]], "relaxed_in": "r²SCAN", "starting_structure": "a calculated one from the Open Quantum Materials Database"}, "ground_state": {"method": "r²SCAN", "program": "dft", "energy_above_hull_meV_per_atom": 0, "magnetic_order": "none"}, "notes_on_the_results": {"notes": ["A vibration at Γ is imaginary, at 51i cm⁻¹, so the crystal would distort. That vibration's kinetic energy is 100% O.", "ε∞ is 3.64. What follows is for the undistorted crystal, and leaves out any vibration that stays imaginary with the long wave's own field. By the others, 1/ε∞ − 1/ε₀, as a mean over directions, is 0.216. The longitudinal polar modes that screen most lie between 24 and 98 meV. One mean stands for them only roughly. Of all this, only ε∞ counts as a value.", "Electrons, at Γ: the conductivity mass is 0.33, and α uses ⟨√m⟩² = 0.33. Summed over the polar modes, α is 1.79, and with a mean phonon of 68 meV the length √(ħ/2mω) is 13.0 Å. The polaron is bound by 126 meV, and its mass is 0.46. None of these numbers for the electrons counts as a value, since the crystal would distort.", "Holes, at Γ: the conductivity mass is 1.7, and α uses ⟨√m⟩² = 1.5, over 3 bands. Summed over the polar modes, α is 3.78, and with a mean phonon of 68 meV the length √(ħ/2mω) is 6.2 Å. The polaron is bound by 273 meV, and its mass is 4.1. The bands' mixing, which is left out, would make the polaron heavier. By direction and band, the masses run from about 0.67 to 10 or more, so one mass stands for them only roughly. None of these numbers for the holes counts as a value, since the crystal would distort."]}, "run_times": {"this_property": ["r²SCAN DFPT Γ-point phonons, permittivity and Born charges with their ground state (10 atoms, 5×5×5 k-mesh, 5×5×5 k-mesh for the density and further k-points of its own for the field's response): 13 s on 16 vCPUs (AMD EPYC).", "r²SCAN single point with band energies (10 atoms, 5×5×5 k-mesh, bands at 49 k-points): 7 s on 4 vCPUs (AMD EPYC).", "Together these used 3.9 vCPU-minutes."]}}